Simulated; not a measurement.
{"formula": "Ca3Ni8In4", "space_group": "P6_3mc", "property": "electric field gradients and quadrupole couplings", "method": {"name": "r²SCAN", "program": "our DFT code", "known_error": "In our tests on 74 crystals, 83 quadrupole couplings of various elements lay typically 10% from the measured ones, and within 25% four times in five, though small ones can be far off."}, "notes": ["The gradients are for atoms at rest. Vzz is the tensor's principal value of largest size. A coupling is the size of eQVzz/h, for the isotope's tabulated quadrupole moment Q (Stone, IAEA, INDC(NDS)-0833, 2021). A site's number counts its element's sites in the structure's order.", "Spin–orbit coupling is left out, which can move the gradients at and beside In. In our tests it moved some heavy elements' by next to nothing, and Bi's in Bi₂Se₃ by over half.", "The gradient at Ni1, Ni2, Ni3 and Ni4 is less sure than the known error says. In our repeats of gradients over 0.3 × 10²¹ V/m² that passed our other checks, our DFT code's and VASP's sizes differed by over a quarter at 17 of 48 sites of Ni and 12 of 44 of Ir, against 4% of all others."], "caution": "Some of these results are doubtful; see the notes after them.", "values": {"sites": {"Ca": {"Vzz_1e21_V_per_m2": -1.44, "asymmetry": 0.77, "isotope": "43Ca", "quadrupole_coupling_size_MHz": 1.42, "highest_NQR_line_MHz": 0.285}, "Ni1": {"Vzz_1e21_V_per_m2": -0.69, "asymmetry": 0.0, "isotope": "61Ni", "quadrupole_coupling_size_MHz": 2.7, "highest_NQR_line_MHz": 1.35}, "Ni2": {"Vzz_1e21_V_per_m2": 2.2, "asymmetry": 0.0, "isotope": "61Ni", "quadrupole_coupling_size_MHz": 8.61, "highest_NQR_line_MHz": 4.31}, "Ni3": {"Vzz_1e21_V_per_m2": -0.36, "asymmetry": 0.31, "isotope": "61Ni", "quadrupole_coupling_size_MHz": 1.41, "highest_NQR_line_MHz": 0.714}, "Ni4": {"Vzz_1e21_V_per_m2": 1.11, "asymmetry": 0.59, "isotope": "61Ni", "quadrupole_coupling_size_MHz": 4.35, "highest_NQR_line_MHz": 2.3}, "In1": {"Vzz_1e21_V_per_m2": 7.7, "asymmetry": 0.0, "Vzz_axis": "along c (towards a neighbouring Ni)", "isotope": "115In", "quadrupole_coupling_size_MHz": 144, "highest_NQR_line_MHz": 24.0}, "In2": {"Vzz_1e21_V_per_m2": -9.32, "asymmetry": 0.89, "Vzz_axis": "towards a neighbouring Ni", "isotope": "115In", "quadrupole_coupling_size_MHz": 174, "highest_NQR_line_MHz": 27.0}}}, "structure": {"cell": {"a": 8.918, "c": 7.466}, "sites": [["Ca", "6c", 0.4708, 0.5292, 0], ["Ni", "2a", 0, 0, 0.232], ["Ni", "2b", "1/3", "2/3", 0.3076], ["Ni", "6c", 0.0969, 0.9031, 0.9841], ["Ni", "6c", 0.159, 0.841, 0.6717], ["In", "2b", "1/3", "2/3", 0.6594], ["In", "6c", 0.1691, 0.8309, 0.3031]], "relaxed_in": "r²SCAN", "starting_structure": "a measured one from the Crystallography Open Database"}, "ground_state": {"method": "r²SCAN", "program": "our DFT code", "energy_above_hull_meV_per_atom": 6, "magnetic_order": "none"}, "notes_on_the_results": {"notes": ["By Löwdin's projections, In1's p orbital along the axis of Vzz holds 0.77 electrons, and the two across it 0.86 each on average; In2's p orbital along the axis of Vzz holds 0.92 electrons, and the two across it 0.86 each on average. These counts move charge from anions to cations, so they compare only between sites with like neighbours, and to about 0.03 electron. In our tests an imbalance of under 0.2 electron followed the gradient poorly.", "At Ca, Ni1, Ni2, Ni3 and Ni4, a coarser mesh of k-points may change the gradient by up to a quarter, or by 0.04 × 10²¹ V/m² where it is small.", "Where the asymmetry is near 1, Vzz's sign and axis say little."]}, "run_times": {"this_property": ["Our DFT code, r²SCAN single point with electric field gradients, 2 runs (30 atoms): 54 s (150 k-points) and 73 s (252 k-points) on 16 vCPUs (AMD EPYC).", "Our DFT code, r²SCAN single point (30 atoms, 252 k-points): 1.9 min on 16 vCPUs (AMD EPYC).", "Together these used 64 vCPU-minutes."]}}